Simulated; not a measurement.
{"property": "capture of carriers at a defect's level", "host": "bulk 2H-WSe₂", "formula": "WSe2", "space_group": "P6_3/mmc", "defect": "an interstitial H", "symbol": "H_i", "level": "(+1/0)", "series": ["Capture at the levels of H_i in bulk 2H-WSe₂", "Capture at the (+1/0) level of H_i in bulk 2H-WSe₂, alone and with a neighbouring defect", "Capture at the (+1/0) level of interstitials in bulk 2H-WSe₂", "Capture at the (+1/0) level of interstitial H, in several hosts"], "method": "Every value is calculated by DFT, and not measured, in our plane-wave PAW DFT code. Each is under its method's name: the screened hybrid HSE06; DD-r²SCAN, which is r²SCAN with a share of 1/ε∞ = 0.084 of unscreened exact exchange; the middle-range hybrid HISS; or plain r²SCAN, whose gap is too narrow. The cell has 120 sites, on the measured lattice (Schutte et al., Journal of Solid State Chemistry, 1987, doi:10.1016/0022-4596(87)90057-0), with one mean-value k-point and smooth cutoffs centred on 480 eV (HSE06 and HISS) and 510 eV (DD-r²SCAN and r²SCAN). The defect's runs and the band edges take large frozen cores for Se. Each charge's start came from a search of many sites, shapes and spins in r²SCAN and HSE06, on an earlier build. HSE06 relaxed those starts. To find two states that a downhill path joins, one charge's structure is then given the other charge and relaxed. Each method relaxed both states at those spins, and followed each along the line through the minima, with closed shells kept unpolarised. Lower electronic states were searched for at both minima's structures, and not at the other points. The points take a looser SCF tolerance than the default, which moved a test's energy by under 0.2 meV. Where the carrier leaves its orbital on the defect, the difference of the two curves is extended as a straight line. Levels have Kumagai and Oba's correction (Phys. Rev. B 89, 195205), and count from that method's own band edges. The ions beyond the cell are added, as a second vibration that a point charge displaces, to the relaxation energies, Huang–Rhys factors, light, barriers and cross-sections. Cross-sections follow Alkauskas, Yan and Van de Walle (Phys. Rev. B 90, 075202), on each method's anharmonic curves. All take HSE06's electron–phonon coupling with the bands within 26 meV of the edge, uncorrected for the cell's charge, and a point charge's Sommerfeld factor at HSE06's harmonic mean mass. That analysis is by our own code. There is no spin–orbit coupling, dispersion term, vibrational entropy or narrowing of the gap by vibrations.", "lab_check": {"result": "This kind missed most of the marks that were set before it was compared with measurements. Only its levels passed. The figures are HSE06's, mostly for Si, Ge and GaN, and no gate oxide or silicon nitride was checked.", "levels": "Passed in HSE06 and DD-r²SCAN, and missed in the other two. 55 of 57 were found, and missed by 0.13 eV on average (10% of the gap), and by up to 0.67. DD-r²SCAN's missed by 0.13, HISS's by 0.18 and r²SCAN's by 0.28. Differences within a host missed by 0.14 eV, which is 90% of their mean size, though those over 0.2 eV had the right sign in 93% of pairs. The only three in oxides (Ga₂O₃ and ZnO) were all about 0.4 eV too shallow (34 to 71% of their depth). HSE06's gaps of GaN and AlN are 8% too narrow, and the other hybrids' 5 to 16% too wide. Oxides' gaps may be further off.", "relaxation_energies": "Missed. 20 were too large by 0.17 eV on average (53% of the measured mean), as an offset and not a factor, and the other hybrids' were larger still. In GaN about 0.07 eV of that comes from how the measured ones are defined. Changes within a host were good to 28%, and those over 0.1 eV had the right sign in 96% of pairs. Ten phonon energies were 37% too low, largely as they leave out the ions beyond the cell.", "light": "Missed. All 16 energies were too low, by 0.45 eV on average (17%; DD-r²SCAN's missed by 12% and HISS's by 11%) and by up to 1.3 in ZnO, though changes over 0.2 eV within a host all had the right sign. Ten widths in GaN were within 11% on average, but their order was unreliable.", "cross_sections": "Missed badly. 30 of 44 got a value. The 16 that release under three times their relaxation energy were off by a median factor of 10, and by up to 10⁵. The other 14 were off by a median factor of about 6,000, and by up to 10¹⁰ or more, nearly all too low, as were all 7 at attractive centres.", "barriers": "Missed. The cross-sections' own had a value for only 11, which missed by 0.02 eV on average, or as much as their size. Of the 16 classical barriers on the curves, 8 were under 0.1 eV, and the rest were 0.12 to 2.3 eV. So a high barrier or a small cross-section here doesn't show that the real capture is slow."}, "known_error": "A random sample, of 69 levels of 25 defects, was repeated in HSE06 in a cell about twice as large, at one k-point. In gaps over 2 eV the levels moved by 0.3% of the gap on average, the relaxation energies by 1.5% of their mean and the barriers by 5% of theirs. In narrower gaps those were 1.3%, 7% and 27%, the last mostly in a few cases. Cross-sections typically moved under twofold, but at worst by over 10⁵ (in Ge). By the later, fuller set of those repeats, about one in nine distances between the minima, and one in seven Huang–Rhys factors, moved by 10% or more. Searching 26 crossings in all coordinates changed their barriers by about 20% of their mean, and lowered 5 by over 0.1 eV. In a small cell, VASP's HSE06 repeated 172 sums of the two relaxation energies to 0.3% of their mean in the wider gaps, and to 0.5% in the narrower. In one more it ended in another electronic state, and was 55% higher. A barrier that rests on an extended curve is rough. Searching 61 defects again, with three times the random moves, found a lower state at 7 of their 183 stable charges (4%).", "definitions": "Q is the mass-weighted distance along the straight line from the higher charge's minimum (x = 0) to the lower's (x = 1). A charge's relaxation energy is its energy at the other's structure above its own minimum. Its phonon energy is from the cell's curvature along Q about that minimum, and its Huang–Rhys factor counts the phonons in its relaxation. A barrier on the curves is the least classical energy at which the two states meet, with the carrier at its band's edge. Tunnelling or a crossing off the line can make a real activation energy far lower, and a repulsive centre's field adds to it. Marcus's is (released − λ)²/4λ, for the mean relaxation energy λ, where the two are within twofold. A capture is inverted if it releases more than the final charge's relaxation energy. Light's energies are vertical ones, between the level and that band's edge. They're given where they lie in the gap and both charges keep the carrier on the defect, and don't show that it glows. A width is at half height, for a Gaussian. It takes one vibration along the line for all those in the cell, and so is narrower than they would give wherever soft and stiff ones both take part. A cross-section is for direct capture by many phonons alone, into one final structure, and is the coefficient over √(3kT/m), with the density-of-states mass. It leaves out capture through excited or hydrogen-like states, other vibrations, Auger capture and light, so a real one can be far larger. The carrier is taken to be in its band, though many oxides trap holes by themselves. A host's atom between the sites, with an empty site beside it, has sometimes just swung aside by about 1 Å, with its bonds whole. A small v is a vacancy.", "notes_with_values_in_HSE06_unless_they_name_another_method": ["Some of these results are doubtful; see the notes after them."], "band_gap_eV": {"HSE06": 1.44, "DD-r²SCAN": 1.45, "HISS": 1.53, "r²SCAN": 1.08}, "level_above_valence_band_eV": {"HSE06": 1.16, "DD-r²SCAN": 1.17, "HISS": 1.09, "r²SCAN": 0.99}, "distance_between_the_minima_u½Å": {"HSE06": 3.84, "DD-r²SCAN": 3.58, "HISS": 4.17, "r²SCAN": 2.33}, "longest_move_of_an_atom_Å": {"HSE06": 0.19, "DD-r²SCAN": 0.18, "HISS": 0.21, "r²SCAN": 0.12}, "states": [{"charge": 1, "net_spin_μB": 0, "structure_in_HSE06": "One H lies between the sites, with 3 W at 1.91 Å.", "relaxation_energy_eV": {"HSE06": 0.39, "DD-r²SCAN": 0.34, "HISS": 0.44, "r²SCAN": 0.16}, "phonon_energy_meV": {"HSE06": 17, "DD-r²SCAN": 17, "HISS": 17, "r²SCAN": 16}, "Huang_Rhys_factor": {"HSE06": 23.0, "DD-r²SCAN": 20.0, "HISS": 25.0, "r²SCAN": 9.5}}, {"charge": 0, "net_spin_μB": 1, "structure_in_HSE06": "One H lies between the sites, with 2 W at 1.85 Å.", "relaxation_is_a_rough_one_from_an_extended_curve_in": "HSE06, DD-r²SCAN and r²SCAN", "relaxation_energy_eV": {"HSE06": 0.2, "DD-r²SCAN": 0.2, "HISS": 0.31, "r²SCAN": 0.05}, "phonon_energy_meV": {"HSE06": 12, "DD-r²SCAN": 12, "HISS": 14, "r²SCAN": 8}, "Huang_Rhys_factor": {"HSE06": 16.0, "DD-r²SCAN": 17.0, "HISS": 23.0, "r²SCAN": 6.2}}], "electron_capture": {"reaction": "H_i(+1) + e⁻ → H_i(0)", "centre": "attractive", "energy_released_eV": {"HSE06": 0.28, "DD-r²SCAN": 0.28, "HISS": 0.44, "r²SCAN": 0.09}, "barrier_rests_on_an_extended_curve_in": "HSE06, DD-r²SCAN, HISS and r²SCAN", "barrier_on_the_curves_eV": {"HSE06": 0.01, "DD-r²SCAN": 0.01, "HISS": 0.01, "r²SCAN": 0.01}, "Marcus's_barrier_eV": {"HSE06": 0.0, "DD-r²SCAN": 0.0, "HISS": 0.0}, "emitted_light_eV": {"HISS": 0.13}, "absorbed_light_that_frees_the_carrier_eV": {"HSE06": 0.66, "DD-r²SCAN": 0.62, "HISS": 0.89, "r²SCAN": 0.24}, "doubts_on_the_cross_section": "A value over 9.7e-14 cm² passes what s-wave scattering allows at 300 K, so it only shows that the capture is very fast.", "direct_multiphonon_cross_section_at_300_K_cm²": {"HSE06": 4.1e-13, "DD-r²SCAN": 3.3e-13, "HISS": 3.2e-13, "r²SCAN": 3.1e-13}, "its_range_among_the_hybrids_in_decades": 0.1, "in_HSE06": {"coupling_eV_per_u½Å": 0.024, "coupling_taken_at": "H_i(0)", "Sommerfeld_factor_at_300_K": 8.9, "coefficient_at_300_K_cm³_per_s": 7.3e-06, "cross_section_cm²": {"150 K": 7.4e-13, "450 K": 2.7e-13}, "its_activation_energy_near_300_K_eV": -0.03}}, "hole_capture": {"reaction": "H_i(0) + h⁺ → H_i(+1)", "centre": "neutral", "energy_released_eV": {"HSE06": 1.16, "DD-r²SCAN": 1.17, "HISS": 1.09, "r²SCAN": 0.99}, "barrier_rests_on_an_extended_curve_in": "HSE06, DD-r²SCAN, HISS and r²SCAN", "barrier_on_the_curves_eV": {"HSE06": "0.7 to 1.4, by where the extension begins", "DD-r²SCAN": "0.5 to 1.6, by where the extension begins", "HISS": "0.6 to 0.9, by where the extension begins", "r²SCAN": "0.7 to 1.2, by where the extension begins"}, "Marcus's_barrier_eV": {"HSE06": 0.64, "DD-r²SCAN": 0.73, "HISS": 0.34}, "emitted_light_eV": {"HSE06": 0.78, "DD-r²SCAN": 0.82, "HISS": 0.65, "r²SCAN": 0.84}, "its_width_at_0_K_eV": {"HSE06": 0.17, "DD-r²SCAN": 0.17, "HISS": 0.17, "r²SCAN": 0.15}, "absorbed_light_that_frees_the_carrier_eV": {"HISS": 1.4}, "no_cross_section": "The curves give none."}, "agreement_between_methods": {"the_level_lies": {"in the gap's upper half": "HSE06, DD-r²SCAN, HISS and r²SCAN"}, "the_electron's_capture_is": {"inverted": "HSE06, DD-r²SCAN, HISS and r²SCAN"}, "the_hole's_capture_is": {"inverted": "HSE06, DD-r²SCAN, HISS and r²SCAN"}, "range_of_λ_among_the_hybrids_as_percent_of_its_mean": 33}, "atoms_in_HSE06": {"orbital_that_takes_the_carrier": "By Löwdin's projections at x = 0.5 and one k-point, which can make like atoms differ, it has 43% on W1 (mostly d), 5% on W3 (mostly d) and 5% on W2 (mostly d), and 8% on the half of the atoms that is furthest from the defect.", "bonds_and_near_distances_that_change_most_Å_from_+1_to_0": ["W1–H1 1.912 → 2.248", "W3–H1 1.913 → 1.849", "W2–H1 1.913 → 1.850", "W1–Se8 2.512 → 2.477", "W1–Se7 2.512 → 2.477", "W1–Se1 2.546 → 2.574"], "columns": "atom | place at x = 0, in Å from the defect's middle | move to x = 1, in Å | moments at x = 0 and 1, in μB | Bader charges likewise", "nearest_atoms": ["H1 | 0.00 0.00 0.00 | -0.12 0.07 0.00 | 0.00 0.02 | -0.38 -0.33", "W1 | 1.66 -0.96 0.00 | 0.17 -0.10 0.00 | 0.00 0.64 | 1.25 1.17", "W2 | -1.66 -0.95 0.00 | -0.05 0.06 0.00 | 0.00 0.06 | 1.25 1.26", "W3 | 0.00 1.91 0.00 | -0.07 0.00 0.00 | 0.00 0.06 | 1.25 1.26", "Se1 | 0.00 -1.92 -1.67 | 0.01 0.05 0.04 | 0.00 0.01 | -0.53 -0.58", "Se2 | 1.67 0.96 -1.67 | -0.03 -0.04 0.04 | 0.00 0.01 | -0.53 -0.58", "Se3 | 0.00 -1.92 1.67 | 0.01 0.05 -0.04 | 0.00 0.01 | -0.53 -0.58", "Se4 | 1.67 0.96 1.67 | -0.03 -0.04 -0.04 | 0.00 0.01 | -0.53 -0.58", "Se5 | -1.67 0.96 1.67 | -0.05 0.03 0.02 | 0.00 -0.01 | -0.53 -0.53", "Se6 | -1.67 0.96 -1.67 | -0.05 0.03 -0.02 | 0.00 -0.01 | -0.53 -0.53", "Se7 | 3.28 -1.90 -1.67 | 0.08 -0.04 -0.06 | 0.00 0.03 | -0.56 -0.58", "Se8 | 3.28 -1.90 1.67 | 0.08 -0.04 0.06 | 0.00 0.03 | -0.56 -0.58"]}, "curves_in_HSE06": {"columns": "x | Q in u½Å | the cell's energy in eV above its own minimum, of H_i(+1) | of H_i(0). Brackets mark a point that the curve leaves out, as one charge's electrons are changing their state there or before it, and a dash one that wasn't obtained.", "points": ["-1.62 | -6.22 | 2.671 | –", "-1.30 | -4.98 | 1.462 | –", "-0.94 | -3.62 | 0.659 | (0.682)", "-0.56 | -2.13 | 0.194 | (0.314)", "0.00 | 0.00 | 0.000 | (0.154)", "0.25 | 0.96 | 0.029 | 0.118", "0.50 | 1.92 | 0.110 | 0.060", "0.75 | 2.88 | 0.230 | 0.016", "1.00 | 3.84 | 0.384 | 0.000", "1.75 | 6.72 | 0.998 | 0.174", "2.37 | 9.11 | 1.647 | 0.619", "3.03 | 11.62 | (2.485) | 1.410", "3.70 | 14.22 | – | 2.608"]}, "host_crystal": {"primitive_cell_Å": ["3.2820 0.0000 0.0000", "-1.6410 2.8423 0.0000", "0.0000 0.0000 12.9600"], "supercell_matrix": [[0, -4, 0], [1, 0, 1], [-5, -3, 0]], "nearest_image_Å": 13.1, "means_over_directions_in_r²SCAN": {"optical_permittivity": 11.97, "static_permittivity": 12.1, "mean_longitudinal_optical_phonon_meV": 32}, "masses_of_one_band_and_valley_in_HSE06": {"electron": {"density_of_states": 0.44, "harmonic_mean": 0.44}, "hole": {"density_of_states": 0.75, "harmonic_mean": 0.74}}}, "notes_on_the_results": {"notes_with_values_in_HSE06_unless_they_name_another_method": ["In DD-r²SCAN the range of the hole's barrier includes an extension from a point at which two orbitals seem to mix, which tends to be too high.", "In HISS the curves leave out one or more points at or between the minima, from where the energy or slope breaks from their trend, so barriers beyond that are less sure."]}, "run_times": ["HSE06 relaxation and search for lower electronic states in our DFT code, 3 runs (121 atoms): 27 to 32 s each on one H100.", "HSE06 in our DFT code: both charges' relaxations, the points of both curves, and the searches for lower electronic states (121 atoms): 193 s on one H100.", "HSE06 relaxation of the perfect supercell, and band edges in the primitive cell, in our DFT code (120 atoms): 13 s on one H100.", "HSE06 electron–phonon couplings with the band edges in our DFT code (121 atoms): 227 s on one H100.", "DD-r²SCAN in our DFT code: both charges' relaxations, the points of both curves, and the searches for lower electronic states (121 atoms): 222 s on one H100.", "DD-r²SCAN relaxation of the perfect supercell, and band edges in the primitive cell, in our DFT code (120 atoms): 15 s on one H100.", "HISS in our DFT code: both charges' relaxations, the points of both curves, and the searches for lower electronic states (121 atoms): 311 s on one H100.", "HISS relaxation of the perfect supercell, and band edges in the primitive cell, in our DFT code (120 atoms): 25 s on one H100.", "r²SCAN in our DFT code: both charges' relaxations, the points of both curves, and the searches for lower electronic states (121 atoms): 1,179 s on 32 vCPUs (AMD EPYC 9755).", "r²SCAN relaxation of the perfect supercell, and band edges in the primitive cell, in our DFT code (120 atoms): 20 s on 32 vCPUs (AMD EPYC 9755)."]}